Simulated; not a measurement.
{"property": "XPS core-level shifts at a defect", "host": "monoclinic HfO₂", "formula": "HfO2", "space_group": "P2_1/c", "defect": "F on a site of O next to Sn on a site of Hf", "symbol": "F_O–Sn_Hf(-1)", "charge": -1, "series": ["Core-level shifts of F in monoclinic HfO₂", "Core-level shifts of Sn in monoclinic HfO₂", "Core-level shifts of the host's atoms around a guest on a site of O next to Sn on a site of Hf in monoclinic HfO₂"], "method": "Every value is calculated by DFT, and not measured, in the plane-wave PAW program VASP 6.6.1. The cell has 144 sites, on a lattice from r²SCAN in our DFT code, with one mean-value k-point, a cutoff of 410 eV and the PAW files F, Hf_sv_GW, O and Sn_d. The start is the lowest state of this charge in an earlier search of many sites, shapes and spins, in r²SCAN and HSE06. Its relaxation is in the meta-GGA r²SCAN, as a closed shell. That state's bonds, charges and core levels are used to choose at most three atoms, within 5.5 Å of the defect. On that structure, r²SCAN, the screened hybrid HSE06 and the GGA PBEsol give each one's binding energy as the difference of two total energies (ΔSCF), without and with a whole core hole. Its electron leaves the cell, the valence electrons relax, and the atoms and the other core electrons are held. The hole has no spin, and there is no spin–orbit coupling. Such an energy holds a constant of the PAW file, so only its shift is given, from a reference in the same supercell. Our own code aligns each cell with the perfect one by its far atoms' core levels, and takes out the potential of a charged defect's images, as Kumagai and Oba's point charges (Phys. Rev. B 89, 195205) in the crystal's calculated static permittivity. Bader charges are from critic2, with the smooth valence density summed in the whole density's basins, so they can differ from all-electron ones. The warm-ups start from neutral atoms' density, which in a charged cell draws a harmless warning from VASP's mixer (BRMIX).", "definitions": "A positive shift is to a higher binding energy. It's that between two peaks of one sample, with one Fermi level, in the limit of few defects. A defect that moves the Fermi level also moves all the peaks together, which isn't counted. A charged defect's own potential is counted, with no screening by free carriers or by a nearby defect of the other sign. The initial-state part is from the Kohn–Sham core level in the ground state, and the screening part is the rest, which is negative where the electrons screen the hole better than at the reference. The final state is the one that an SCF with a closed shell reached, and there are no satellites, widths or intensities. Few atoms lie beside a dilute defect, so a shift doesn't show that its peak could be seen. A small v is a vacancy.", "lab_check": "This method missed its lab check, whose mark was a mean miss of 25%. On 36 shifts of a host's atom with one or two known bonds changed, r²SCAN's mean miss was 0.63 eV, or 56% of the measured shifts' mean size (59% in HSE06 and 52% in PBEsol). Of the 34 that were measured at 0.3 eV or more, it gave 33 the right sign and 1 almost no shift, but it gave the smaller shift of Si–H in silicon the wrong sign. All are lines of O, C, Si, Ge or As, so no metal's line was checked, and none was measured at a lone defect in a bulk crystal. They are of the same bond at a surface, at an interface or in a film, where its strain, screening and charge differ. Our shift was too large in 13 of the 14 where our defect was charged (mostly O–H), and too small in 15 of the 22 where it was neutral. On 6 shifts between two forms of a guest, mostly in heavily doped or implanted samples, r²SCAN's mean miss was 2.55 eV (89%), with every sign right. Most of that miss is from two shifts in SiO₂ between forms of opposite charge, which it made about 2.5 times too large.", "known_error": "In our tests in r²SCAN, a cell about twice as large moved 35 shifts at 16 charged defects by a mean 0.02 eV (1.5% of their mean size) and at most 0.08, and 12 shifts at 6 neutral ones by a mean 0.04 eV (6%) and at most 0.15, at a deep defect in silicon. A cutoff of 600 eV with harder PAW files for the light elements moved 20 shifts by a mean 0.01 eV (0.7%). Like atoms' core levels in the perfect cells differ by up to 0.04 eV, and mostly by under 0.01, so a shift of under 0.1 eV means little. Searching 61 defects again, with three times the random moves, found a lower state at 7 of their 183 stable charges (4%).", "notes": ["In our tests on a few gas molecules, this PAW file for Hf, with its frozen core, made Hf 4f shifts from the HfO₂ molecule's line about 0.3 eV (19%) larger than all-electron ΔSCF's in PySCF."], "lines": [{"line": "F 1s", "atom": "F1", "which": "the defect's own F", "neighbours_in_r²SCAN": "2 Hf at 2.05 to 2.19 Å, 1 Sn at 2.38 Å and 2 O at 2.41 to 2.64 Å", "Bader_charge_in_r²SCAN_e": -0.79, "against": "the line of F_O(+1) in the same crystal", "shift_eV": {"r²SCAN": -1.17, "HSE06": -1.19, "PBEsol": -1.06}, "agreement_between_methods": "The three methods agree on the sign. They span 0.13 eV, or 11% of their mean size.", "parts_in_r²SCAN_eV": {"initial_state": -0.95, "screening": -0.22}, "alignment_and_images_included_in_r²SCAN_eV": -0.34, "reference_sites_in_r²SCAN": [{"neighbours": "3 Hf at 2.15 to 2.28 Å and 6 O at 2.48 to 2.77 Å", "Bader_charge_e": -0.79}]}, {"line": "Sn 3d", "atom": "Sn2", "which": "the defect's own Sn", "neighbours_in_r²SCAN": "6 O at 2.12 to 2.66 Å and 1 F at 2.38 Å", "Bader_charge_in_r²SCAN_e": 1.55, "against": "the line of Sn_Hf(0) in the same crystal", "shift_eV": {"r²SCAN": -1.93, "HSE06": -1.99, "PBEsol": -1.74}, "agreement_between_methods": "The three methods agree on the sign. They span 0.25 eV, or 13% of their mean size.", "parts_in_r²SCAN_eV": {"initial_state": -1.81, "screening": -0.12}, "alignment_and_images_included_in_r²SCAN_eV": -0.17, "reference_sites_in_r²SCAN": [{"neighbours": "7 O at 2.04 to 2.39 Å", "Bader_charge_e": 2.56}]}, {"line": "Hf 4f", "atom": "Hf5", "which": "the Hf whose bonds the defect changes most, or one of several such, which is on or near a site of its own, 2.2 Å from the nearest part of the defect", "neighbours_in_r²SCAN": "6 O at 2.04 to 2.22 Å and 1 F at 2.19 Å", "Bader_charge_in_r²SCAN_e": 2.65, "against": "the line of Hf in the perfect crystal", "shift_eV": {"r²SCAN": -0.09, "HSE06": -0.05, "PBEsol": -0.08}, "agreement_between_methods": "The three methods agree that it's within 0.1 eV of zero. They span 0.04 eV.", "parts_in_r²SCAN_eV": {"initial_state": -0.03, "screening": -0.06}, "alignment_and_images_included_in_r²SCAN_eV": -0.14, "reference_sites_in_r²SCAN": [{"neighbours": "7 O at 2.04 to 2.25 Å", "Bader_charge_e": 2.65}]}], "structure_in_r²SCAN": {"shape": "One F lies on a 3-fold site of O, with 2 Hf at 2.05 to 2.19 Å, 1 Sn at 2.38 Å and 2 O at 2.41 to 2.64 Å. One Sn lies on a 7-fold site of Hf, with 6 O at 2.12 to 2.66 Å and 1 F at 2.38 Å. Those two atoms are 2.38 Å apart. The site of O that holds F is of kind 2 of 2, which has 3 Hf at 2.04 to 2.14 Å in the perfect crystal.", "largest_force_eV_per_Å": 0.03, "triplet_above_the_closed_shell_at_this_structure_and_k_point_eV": 2.43, "nearest_and_most_shifted_atoms": {"columns": "atom, x, y and z (Å from the defect's middle), Bader charge (e), and initial-state shift (eV; F 1s, Hf 4f, O 1s and Sn 3d) from its own site in the perfect crystal, or for one of the defect's own atoms from its reference", "rows": ["F1 0.599 0.950 -0.389 -0.79 -0.95", "Sn2 -0.599 -0.950 0.389 +1.55 -1.81", "Hf3 2.390 1.902 -0.097 +2.64 +0.03", "O4 1.248 -1.934 0.717 -1.30 -0.31", "Hf5 -0.249 1.428 -2.350 +2.65 -0.03", "O6 -1.832 -2.436 1.597 -1.34 -0.22", "O7 0.146 -0.107 2.377 -1.30 -0.40", "O8 -1.430 -2.416 -1.236 -1.33 -0.51", "O9 1.538 2.486 -1.994 -1.30 -0.25", "O10 -2.403 0.461 1.479 -1.34 -0.68", "O11 1.120 3.338 0.605 -1.30 -0.11", "O12 -1.869 0.428 -1.495 -1.33 -0.64", "O13 0.955 -0.107 -2.955 -1.30 -0.11", "O14 -1.262 2.950 -1.087 -1.35 -0.19", "O15 2.904 0.376 1.313 -1.36 -0.08", "O16 3.319 0.282 -1.292 -1.36 -0.06", "Hf17 1.837 -1.222 2.556 +2.63 -0.32", "Hf18 -1.096 1.363 2.964 +2.63 -0.35", "O19 -3.727 -2.640 -1.973 -1.29 -0.39", "O20 3.507 -2.325 1.563 -1.35 -0.37"]}, "references": {"F_O(+1)": "One F lies on a 3-fold site of O, with 3 Hf at 2.15 to 2.28 Å and 6 O at 2.48 to 2.77 Å. The site of O that holds F is of kind 2 of 2, which has 3 Hf at 2.04 to 2.14 Å in the perfect crystal.", "Sn_Hf(0)": "One Sn lies on a 7-fold site of Hf, with 7 O at 2.04 to 2.39 Å."}, "primitive_cell_Å": ["5.1136 0.0000 -0.0068", "0.0000 5.1816 0.0000", "-0.8647 0.0000 5.2237"], "supercell_matrix": [[-1, 2, -1], [1, 2, 1], [2, -1, -1]], "nearest_image_Å": 12.4}, "run_times": ["r²SCAN relaxation in VASP, with core levels and a triplet's single point, 2 runs (144 atoms): 1,025 to 1,217 s each on 16 vCPUs (AMD EPYC).", "r²SCAN relaxation of the perfect cell in VASP, with core levels and Bader charges (144 atoms): 341 s on 16 vCPUs (AMD EPYC).", "r²SCAN relaxation in VASP, with core levels, a triplet's single point and Bader charges (144 atoms): 707 s on 16 vCPUs (AMD EPYC).", "r²SCAN single point in VASP, and its Bader charges in critic2, 4 runs (144 atoms): 226 to 326 s each on 16 vCPUs (AMD EPYC).", "r²SCAN single points without a core hole and with each, in VASP, from a semilocal warm-up, 5 runs (144 atoms): 508 to 925 s each on 16 vCPUs (AMD EPYC).", "HSE06 single point without a core hole, in VASP, from a semilocal warm-up, 4 runs (144 atoms): 1,096 to 2,239 s each on 16 vCPUs (AMD EPYC, Intel Xeon).", "HSE06 single point with a core hole, in VASP, from a semilocal warm-up, 8 runs (144 atoms): 1,254 to 1,741 s each on 16 vCPUs (AMD EPYC, Intel Xeon).", "PBEsol single points without a core hole and with each, in VASP, from a semilocal warm-up, 5 runs (144 atoms): 199 to 565 s each on 16 vCPUs (AMD EPYC).", "PBEsol single point without a core hole, in VASP, from a semilocal warm-up (144 atoms): 222 s on 16 vCPUs (AMD EPYC)."]}